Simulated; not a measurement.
{"formula": "Zr4InGeN2", "space_group": "P-6m2", "property": "electric field gradients and quadrupole couplings", "method": {"name": "r²SCAN", "program": "dft", "known_error": "In our tests on 74 crystals, 83 quadrupole couplings of various elements lay typically 10% from the measured ones, and within 25% four times in five, though small ones can be far off."}, "notes": ["The gradients are for atoms at rest. Vzz is the tensor's principal value of largest size. A coupling is the size of eQVzz/h, for the isotope's tabulated quadrupole moment Q (Stone, IAEA, INDC(NDS)-0833, 2021). A site's number counts its element's sites in the structure's order.", "Spin–orbit coupling is left out, which can move the gradients at and beside In. In our tests it moved some heavy elements' by next to nothing, and Bi's in Bi₂Se₃ by over half.", "At Zr1, Zr2, Ge and N, a coarser mesh of k-points may change the gradient by up to a quarter, or by 0.04 × 10²¹ V/m² where it is small."], "structure": {"cell": {"a": 3.292, "c": 14.212}, "sites": [["Zr", "2g", 0, 0, 0.3503], ["Zr", "2h", "1/3", "2/3", 0.1745], ["In", "1a", 0, 0, 0], ["Ge", "1d", "1/3", "2/3", 0.5], ["N", "2i", "2/3", "1/3", 0.2612]], "relaxed_in": "r²SCAN", "starting_structure": "a calculated one from the Open Quantum Materials Database"}, "values": {"sites": {"Zr1": {"Vzz_1e21_V_per_m2": 0.32, "asymmetry": 0.0, "isotope": "91Zr", "quadrupole_coupling_size_MHz": 1.36, "highest_NQR_line_MHz": 0.408}, "Zr2": {"Vzz_1e21_V_per_m2": 3.59, "asymmetry": 0.0, "isotope": "91Zr", "quadrupole_coupling_size_MHz": 15.3, "highest_NQR_line_MHz": 4.58}, "In": {"Vzz_1e21_V_per_m2": -24.6, "asymmetry": 0.0, "Vzz_axis": "along c", "isotope": "115In", "quadrupole_coupling_size_MHz": 460, "highest_NQR_line_MHz": 76.6}, "Ge": {"Vzz_1e21_V_per_m2": -18.1, "asymmetry": 0.0, "isotope": "73Ge", "quadrupole_coupling_size_MHz": 85.7, "highest_NQR_line_MHz": 14.3}, "N": {"Vzz_1e21_V_per_m2": -0.14, "asymmetry": 0.0, "isotope": "14N", "quadrupole_coupling_size_MHz": 0.067, "highest_NQR_line_MHz": 0.05}}}, "ground_state": {"method": "r²SCAN", "program": "dft", "energy_above_hull_meV_per_atom": 98, "magnetic_order": "none"}, "notes_on_the_results": {"notes": ["By Löwdin's projections, In's p orbital along the axis of Vzz holds 1.05 electrons, and the two across it 0.64 each on average. These counts move charge from anions to cations, so they compare only between sites with like neighbours, and to about 0.03 electron. In our tests such counts followed large changes of a gradient, but not always those of about 10%."]}, "run_times": {"this_property": ["r²SCAN single point with electric field gradients (8 atoms, 3,750 k-points): 17 s on 16 vCPUs (AMD EPYC).", "r²SCAN single point with electric field gradients (8 atoms, 1,805 k-points): 25 s on 4 vCPUs (AMD EPYC).", "r²SCAN single point (8 atoms, 900 k-points): 20 s on 4 vCPUs (AMD EPYC).", "Together these used 7.5 vCPU-minutes."]}}